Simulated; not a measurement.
{"formula": "SrNi2Al3", "space_group": "Cmcm", "property": "orbital make-up of the electronic states", "method": {"name": "r²SCAN, with Löwdin's projections of the states", "program": "our DFT code", "known_error": "In our tests on 61 crystals, our DFT code and VASP agreed within 0.05 eV on a centre and 1 point on a share nine times in ten, but another choice of orbitals often changes a share by 10 to 60% of itself, and typically moves a centre by 0.1 eV, or by 0.3 for an early metal's d and 0.7 for a metal's p."}, "notes": ["Our DFT code projects the states on free atoms' orbitals, made orthogonal by Löwdin's method, and our own script averages over energy, so counts and shares are approximate.", "A shell's centre is the mean energy of the middle 80% of its filled states, over all its element's atoms, and its marks are the means around their 10% and 90% points. Its count includes its share of the bonds, so a formally empty shell has one too.", "Energies are from the Fermi level, and states are counted down to −12 eV, or −17 for Al 3p. A shell may have gaps between its marks, so its centre is a mean and needn't be a level. Weight in a distant band can pull a mark far out, and the centre too.", "Densities of states are of both spins, and are converged to about 5%, except beside narrow peaks and in dips. Those at the Fermi level are averaged over about 0.1 eV, so beside a steep edge they take in its tail.", "The rest of the states lies in shells that aren't named, such as most elements' outer s, or in no orbital, as between the atoms. Most metals' empty p shells aren't projected on, so their neighbours' counts and shares take in part of that weight.", "The empty d shell of Sr is projected on for the shares, and not for the counts.", "The d shell of Sr is wide enough to take in part of the neighbours' states, so its weight at the Fermi level can be too high."], "values": {"filled_shells": {"Ni 3d": {"electrons_per_atom": 8.9, "centre_eV": -2.14, "lower_mark_eV": -3.4, "upper_mark_eV": -1.1}, "Al 3p": {"electrons_per_atom": 2.5, "centre_eV": -2.97, "lower_mark_eV": -6.6, "upper_mark_eV": -0.5}}, "states_at_the_fermi_level_per_eV_per_atom": 0.44, "mean_states_per_eV_per_atom_in_ranges_from_the_fermi_level": {"−1.5 to 0 eV": 0.76, "−0.3 to 0 eV": 0.55, "0 to 0.3 eV": 0.39, "0 to 1.5 eV": 0.31}, "shares_at_the_fermi_level_percent": {"Al 3p": 38, "Ni 3d": 33, "Sr 4d": 20, "the rest": 9}, "states_at_the_fermi_level_per_eV_per_atom_of_its_element": {"Sr 4d": 0.51, "Ni 3d": 0.44, "Al 3p": 0.33}}, "structure": {"cell": {"a": 10.435, "b": 7.737, "c": 5.135}, "sites": [["Sr", "4c", 0, 0.1517, 0.25], ["Ni", "8e", 0.3053, 0, 0], ["Al", "4c", 0, 0.5662, 0.25], ["Al", "8g", 0.2035, 0.7753, 0.25]], "relaxed_in": "r²SCAN", "starting_structure": "a calculated one from the Alexandria database"}, "ground_state": {"method": "r²SCAN", "program": "our DFT code", "energy_above_hull_meV_per_atom": 15, "magnetic_order": "none"}, "notes_on_the_results": {"notes": ["Within 1.5 eV of the Fermi level the density of states, per eV and atom and averaged over about 0.1 eV, is highest (1.48) at −1.35 eV. Within 1.5 eV of the Fermi level it is lowest (0.19) at +1.20 eV."]}, "run_times": {"this_property": ["Our DFT code, r²SCAN single point with density of states, 2 runs (12 atoms, 252 k-points, 1,573-point k-mesh for the density of states): 24 to 26 s each on 16 vCPUs (AMD EPYC).", "Of these, the runs added for the analysis of the shells (methods run: r²SCAN) used 6.9 vCPU-minutes.", "Of these, the runs added for the analysis of the Fermi level (methods run: r²SCAN) used 6.4 vCPU-minutes.", "A calculation may also rest on runs that weren't added for it."]}}